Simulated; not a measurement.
{"formula": "Fe2VSn", "space_group": "Fm-3m", "property": "relaxed structure and ground state", "method": {"name": "r²SCAN+rVV10", "program": "dft", "spin_orbit_shift_from": {"band gap": "r²SCAN+rVV10+SOC", "formation energy": "r²SCAN+rVV10+SOC"}, "in_general": "The crystal is relaxed with density functional theory in a plane-wave PAW code, using r²SCAN+rVV10, with spin. That is r²SCAN, a meta-GGA functional, with the nonlocal rVV10 term for dispersion forces. DFT starts from a learned potential's guess (PET-MAD or PET-OMat) where that lies near the starting structure, and from the starting structure too where the guess goes far. A few collinear magnetic orders are tried wherever a moment survives, and the relaxation keeps the starting symmetry unless such an order lowers it. All this is at 0 K, for perfectly ordered crystals, without zero-point energy, spin–orbit coupling or a Hubbard U.", "caveats": ["In our tests, without rVV10, r²SCAN made most magnetic metals' net moments too large, a few by over half. A weak moment can be several times too large, and even a large one may not be real.", "r²SCAN puts the magnetic metals Cr, Fe and Co too low in energy beside many of their compounds, so one that has been made can seem unstable, most of all where that element is among its competing phases. In our tests, the formation energies of CoSb, Co₂P, Zr₂Co, HfCo₂, FeGe, FeSi and Cr₃Si lay about 0.1 to 0.2 eV per atom above measured ones, but those of Pt's alloys with Cr or Fe (CrPt₃, FePt, FePt₃ and Fe₃Pt) lay about as far below."]}, "notes": ["r²SCAN puts the magnetic metals Cr, Fe and Co too low in energy beside many of their compounds, so one that has been made can seem unstable, most of all where that element is among its competing phases. In our tests, the formation energies of CoSb, Co₂P, Zr₂Co, HfCo₂, FeGe, FeSi and Cr₃Si lay about 0.1 to 0.2 eV per atom above measured ones, but those of Pt's alloys with Cr or Fe (CrPt₃, FePt, FePt₃ and Fe₃Pt) lay about as far below.", "In our tests, without rVV10, r²SCAN made most magnetic metals' net moments too large, a few by over half. A weak moment can be several times too large, and even a large one may not be real."], "structure": {"cell": {"a": 6.015}, "sites": [["Fe", "8c", 0.25, 0.25, 0.25], ["V", "4a", 0, 0, 0], ["Sn", "4b", 0.5, 0.5, 0.5]], "relaxed_in": "r²SCAN+rVV10", "starting_structure": "a measured one from the Crystallography Open Database", "before_relaxation": {"space_group": "Fm-3m", "cell": {"a": 5.959}, "sites": [["Fe", "8c", 0.25, 0.25, 0.25], ["V", "4a", 0, 0, 0], ["Sn", "4b", 0.5, 0.5, 0.5]]}}, "values": {"volume_Å3_per_atom": 13.6, "density_g_per_cm3": 8.59, "formation_energy_eV_per_atom": 0.013, "cohesive_energy_eV_per_atom": 4.55, "band_gap_eV": 0.0, "formation_energy_with_spin_orbit_eV_per_atom": 0.014, "band_gap_with_spin_orbit_eV": 0.0, "magnetic_order": "antiferromagnetic", "net_spin_moment_μB_per_formula_unit": 0.0, "largest_atomic_spin_moment_μB": 2.16}, "measured": ["Measured at an unlisted temperature: a = 5.959 Å (Buschow et al., Journal of Magnetism and Magnetic Materials 38, 1, 1983; COD 1523356). The relaxed volume is 2.9% larger."], "notes_on_the_results": {"notes": ["Relaxed Fe₂VSn: space group Fm-3m, 4 atoms in the primitive cell, 13.60 Å³ per atom, 8.59 g/cm³", "Neighbours: Fe has 4 V at 2.60 Å, 4 Sn at 2.60 Å and 6 Fe at 3.01 Å. V has 8 Fe at 2.60 Å and 6 Sn at 3.01 Å. Sn has 8 Fe at 2.60 Å and 6 V at 3.01 Å.", "Formation energy: 0.013 eV per atom, from ferromagnetic bcc Fe (space group Im-3m), bcc V (space group Im-3m) and grey Sn (space group Fd-3m).", "Magnetism: antiferromagnetic, with no net moment. Spins are opposed in 1/3 of the Fe–Fe pairs at 3.01 Å and in 2/3 at 4.25 Å. The spins form alternating (100) layers, 3.0 Å apart. The moments within atomic spheres, whose radii are about 0.4 of each atom's shortest bond and so grow with it, are Fe ±2.16 μB.", "This is the lowest state found from nine collinear starts. On the structure relaxed from parallel spins, rougher runs with fewer k-points give the states these energies in meV per Fe, by the share of pairs that are opposed: this order (1/3 of Fe–Fe at 3.03 Å), −90; half of Fe–Fe at 3.03 Å, −75; Fe opposed to V (all of Fe–V at 2.63 Å and none of Fe–Fe at 3.03 Å) (1.3 μB on V), 0. With each relaxed and with the full k-points, this state lies 102 meV per Fe below the state that parallel spins led to. Some spins of a parallel start turned over by themselves, so there is no relaxed parallel state to compare with. The list leaves out further states, from +65 up.", "This order strains the crystal by up to 1.9%, which is averaged out in the structure above.", "Band gap (r²SCAN+rVV10): none, so it is a metal. The density of states at the Fermi level, averaged over about 0.1 eV, is 0.46 per eV per atom.", "In r²SCAN+rVV10 it is a metal with spin–orbit coupling and without it. The coupling hardly changes the density of states at the Fermi level.", "Spin moments in μB with the coupling (and without it, on the same k-mesh), started from the ground state's own along c: Fe 2.17 (2.17). Orbital moments aren't counted.", "In r²SCAN+rVV10 the coupling raises the formation energy by 0.001 eV per atom, to 0.014."]}, "run_times": {"this_calculation": ["r²SCAN+rVV10 single point, 2 runs (spin-polarised): 12 s (4 atoms, 6×6×6 k-mesh) and 26 s (8 atoms, 256 k-points, light settings) on 4 vCPUs (Intel Xeon).", "r²SCAN+rVV10 relaxation (4 atoms, 9×9×9 k-mesh, spin-polarised, 5 steps): 7 s on 4 vCPUs (AMD EPYC).", "r²SCAN+rVV10 relaxation, 3 runs (spin-polarised): from 7 s (4 atoms, 16×16×16 k-mesh, 5 steps) to 13 s (8 atoms, 360 k-points, 6 steps) on 16 vCPUs, summing to 29 s.", "r²SCAN+rVV10 single point, 9 runs (light settings): from 6 s (4 atoms, 8×8×8 k-mesh) to 13 s (8 atoms, 256 k-points, spin-polarised) on 4 vCPUs, summing to 74 s.", "r²SCAN+rVV10 single point (8 atoms, 768 k-points, spin-polarised): 9 s on 16 vCPUs (AMD EPYC).", "r²SCAN+rVV10 single point with band energies (8 atoms, 768 k-points, bands at 207 k-points, spin-polarised): 10 s on 16 vCPUs (AMD EPYC).", "r²SCAN+rVV10 single point with density of states (8 atoms, 245 k-points, 1,960-point k-mesh for the density of states, spin-polarised): 7 s on 16 vCPUs (AMD EPYC).", "r²SCAN+rVV10+SOC single point with density of states (8 atoms, 245 k-points, 1,960-point k-mesh for the density of states): 1.8 min on 16 vCPUs (AMD EPYC).", "Together these used 51 vCPU-minutes."]}}